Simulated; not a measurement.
{"series": "Ions by the loss of H from CHFBrₙ, in the gas", "what_changes": "the number of Br ligands, n", "about": "These values are gathered from the members' own records, and the series may have further members that aren't given here. A pair of members is compared in the methods that have both. The methods disagree on it if two put it in opposite orders, each by more than any stated margin, and it's otherwise too close to tell if one is within that margin. Signs are counted likewise. A percentage is null where the mean size is within the margin. Agreement between methods doesn't show that they're right.", "quantities": [{"quantity": "the threshold at 0 K of dissociative attachment, with the electron on what is lost, in eV", "methods_and_checks": ["A threshold is the least energy that an electron has to bring for the parts at rest, with no barrier or resonance calculated, and a negative one means that the step gives out energy. Single points in PySCF, in a triple-zeta basis with diffuse functions (quadruple zeta for CCSD(T)), on ωB97X-D3(BJ) structures, with a shared spin–orbit shift and, unless the value is vertical, zero-point energy. A member may never have been made. Each ion has the lowest form that any start reached. Other isomers weren't searched for, and may lie lower. Thresholds of attachment aren't checked against measurements."], "members": [{"member": "e⁻ + CHFBr → CFBr + H⁻", "ωB97M-V": 2.43, "PBE0-D3(BJ)": 2.8, "r²SCAN-D4": 2.71, "B2GP-PLYP-D3(BJ)": 2.79, "CCSD(T)": 2.48}, {"member": "e⁻ + CHFBr2 → CFBr2 + H⁻", "ωB97M-V": 3.35, "PBE0-D3(BJ)": 3.34, "r²SCAN-D4": 3.18, "B2GP-PLYP-D3(BJ)": 3.51, "CCSD(T)": 3.39}], "agreement": {"margin": 0.05, "all methods": {"on_each_member's_sign": {"agree": 2, "disagree": 0}, "on_each_pair's_order": {"agree": 1, "disagree": 0}}, "PBE0-D3(BJ) against ωB97M-V": {"on_each_member's_sign": {"agree": 2, "disagree": 0}, "on_each_pair's_order": {"agree": 1, "disagree": 0}, "mean_difference": 0.18, "mean_absolute_difference_as_percent_of_the_mean_size": 6.6, "mean_absolute_difference_in_changes_between_members_as_percent_of_their_mean_size": 41.3}, "r²SCAN-D4 against ωB97M-V": {"on_each_member's_sign": {"agree": 2, "disagree": 0}, "on_each_pair's_order": {"agree": 1, "disagree": 0}, "mean_difference": 0.055, "mean_absolute_difference_as_percent_of_the_mean_size": 7.8, "mean_absolute_difference_in_changes_between_members_as_percent_of_their_mean_size": 48.9}, "B2GP-PLYP-D3(BJ) against ωB97M-V": {"on_each_member's_sign": {"agree": 2, "disagree": 0}, "on_each_pair's_order": {"agree": 1, "disagree": 0}, "mean_difference": 0.26, "mean_absolute_difference_as_percent_of_the_mean_size": 9.0, "mean_absolute_difference_in_changes_between_members_as_percent_of_their_mean_size": 21.7}, "CCSD(T) against ωB97M-V": {"on_each_member's_sign": {"agree": 2, "disagree": 0}, "on_each_pair's_order": {"agree": 1, "disagree": 0}, "mean_difference": 0.045, "mean_absolute_difference_as_percent_of_the_mean_size": 1.6, "mean_absolute_difference_in_changes_between_members_as_percent_of_their_mean_size": 1.1}}}, {"quantity": "the threshold at 0 K of dissociative ionisation, in eV", "methods_and_checks": ["A threshold is the least energy that an electron has to bring for the parts at rest, with no barrier or resonance calculated, and a negative one means that the step gives out energy. Single points in PySCF, in a triple-zeta basis with diffuse functions (quadruple zeta for CCSD(T)), on ωB97X-D3(BJ) structures, with a shared spin–orbit shift and, unless the value is vertical, zero-point energy. A member may never have been made. Each ion has the lowest form that any start reached. Other isomers weren't searched for, and may lie lower. The check that follows covers only the members that are marked as within it. On 16 measured thresholds of dissociative ionisation (of halomethanes, three hydrides and three carbonyls), ωB97M-V is off by a mean of 0.25 eV (2.1%), which passes the limit of 3% that was set beforehand, as do its trends."], "members": [{"member": "e⁻ + CHFBr → CFBr⁺ + H + 2 e⁻", "ωB97M-V": 13.04, "PBE0-D3(BJ)": 13.03, "r²SCAN-D4": 12.98, "B2GP-PLYP-D3(BJ)": 13.0, "CCSD(T)": 13.07}, {"member": "e⁻ + CHFBr2 → CFBr2⁺ + H + 2 e⁻", "note": "It's within the check.", "ωB97M-V": 12.04, "PBE0-D3(BJ)": 11.95, "r²SCAN-D4": 11.88, "B2GP-PLYP-D3(BJ)": 11.98, "CCSD(T)": 12.13}], "agreement": {"margin": 0.05, "all methods": {"on_each_member's_sign": {"agree": 2, "disagree": 0}, "on_each_pair's_order": {"agree": 1, "disagree": 0}}, "PBE0-D3(BJ) against ωB97M-V": {"on_each_member's_sign": {"agree": 2, "disagree": 0}, "on_each_pair's_order": {"agree": 1, "disagree": 0}, "mean_difference": -0.05, "mean_absolute_difference_as_percent_of_the_mean_size": 0.4, "mean_absolute_difference_in_changes_between_members_as_percent_of_their_mean_size": 8.0}, "r²SCAN-D4 against ωB97M-V": {"on_each_member's_sign": {"agree": 2, "disagree": 0}, "on_each_pair's_order": {"agree": 1, "disagree": 0}, "mean_difference": -0.11, "mean_absolute_difference_as_percent_of_the_mean_size": 0.9, "mean_absolute_difference_in_changes_between_members_as_percent_of_their_mean_size": 10.0}, "B2GP-PLYP-D3(BJ) against ωB97M-V": {"on_each_member's_sign": {"agree": 2, "disagree": 0}, "on_each_pair's_order": {"agree": 1, "disagree": 0}, "mean_difference": -0.05, "mean_absolute_difference_as_percent_of_the_mean_size": 0.4, "mean_absolute_difference_in_changes_between_members_as_percent_of_their_mean_size": 2.0}, "CCSD(T) against ωB97M-V": {"on_each_member's_sign": {"agree": 2, "disagree": 0}, "on_each_pair's_order": {"agree": 1, "disagree": 0}, "mean_difference": 0.06, "mean_absolute_difference_as_percent_of_the_mean_size": 0.5, "mean_absolute_difference_in_changes_between_members_as_percent_of_their_mean_size": 6.0}}}, {"quantity": "the threshold at 0 K of dissociative attachment, with the electron on what remains, in eV", "methods_and_checks": ["A threshold is the least energy that an electron has to bring for the parts at rest, with no barrier or resonance calculated, and a negative one means that the step gives out energy. Single points in PySCF, in a triple-zeta basis with diffuse functions (quadruple zeta for CCSD(T)), on ωB97X-D3(BJ) structures, with a shared spin–orbit shift and, unless the value is vertical, zero-point energy. A member may never have been made. Each ion has the lowest form that any start reached. Other isomers weren't searched for, and may lie lower. Thresholds of attachment aren't checked against measurements."], "members": [{"member": "e⁻ + CHFBr → CFBr⁻ + H", "ωB97M-V": 1.94, "PBE0-D3(BJ)": 1.98, "r²SCAN-D4": 1.9, "B2GP-PLYP-D3(BJ)": 1.94, "CCSD(T)": 1.93}, {"member": "e⁻ + CHFBr2 → CFBr2⁻ + H", "ωB97M-V": 1.77, "PBE0-D3(BJ)": 1.75, "r²SCAN-D4": 1.57, "B2GP-PLYP-D3(BJ)": 1.75, "CCSD(T)": 1.74}], "agreement": {"margin": 0.05, "all methods": {"on_each_member's_sign": {"agree": 2, "disagree": 0}, "on_each_pair's_order": {"agree": 1, "disagree": 0}}, "PBE0-D3(BJ) against ωB97M-V": {"on_each_member's_sign": {"agree": 2, "disagree": 0}, "on_each_pair's_order": {"agree": 1, "disagree": 0}, "mean_difference": 0.01, "mean_absolute_difference_as_percent_of_the_mean_size": 1.6, "mean_absolute_difference_in_changes_between_members_as_percent_of_their_mean_size": 35.3}, "r²SCAN-D4 against ωB97M-V": {"on_each_member's_sign": {"agree": 2, "disagree": 0}, "on_each_pair's_order": {"agree": 1, "disagree": 0}, "mean_difference": -0.12, "mean_absolute_difference_as_percent_of_the_mean_size": 6.5, "mean_absolute_difference_in_changes_between_members_as_percent_of_their_mean_size": 94.1}, "B2GP-PLYP-D3(BJ) against ωB97M-V": {"on_each_member's_sign": {"agree": 2, "disagree": 0}, "on_each_pair's_order": {"agree": 1, "disagree": 0}, "mean_difference": -0.01, "mean_absolute_difference_as_percent_of_the_mean_size": 0.5, "mean_absolute_difference_in_changes_between_members_as_percent_of_their_mean_size": 11.8}, "CCSD(T) against ωB97M-V": {"on_each_member's_sign": {"agree": 2, "disagree": 0}, "on_each_pair's_order": {"agree": 1, "disagree": 0}, "mean_difference": -0.02, "mean_absolute_difference_as_percent_of_the_mean_size": 1.1, "mean_absolute_difference_in_changes_between_members_as_percent_of_their_mean_size": 11.8}}}]}